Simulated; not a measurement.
{"formula": "Ga2SbAs", "space_group": "I-42d", "property": "point defect", "of": {"defect": "Sb on As's site"}, "method": {"name": "r²SCAN+rVV10 supercell at one k-point, searched from several starting structures in PBEsol, corrected for its size, and set against HSE06's band edges", "program": "VASP 6.6.1, with our DFT code for the band edges and the permittivity, and pydefect 0.10.1 for the correction", "known_error": "This sort of defect wasn't checked systematically, but donors' levels deeper than 0.1 eV were 0.4 eV from measured ones on average, and anion vacancies' 0.6 eV; formation energies were 0.5 eV off for Schottky and Frenkel pairs, nearly all in halides, and a like calculation of neutral oxygen vacancies was 0.8 eV off."}, "notes": ["Charges from +2 to −2 were calculated, in a supercell of 48 atoms whose images lie 11.0 Å apart. There, at one mean-value k-point, away from Γ, VASP relaxed twelve defect structures with PBEsol, and then, with r²SCAN+rVV10, the best at each charge that the defect held. A relaxation stops, often at its first step in the second functional, once it is predicted to gain under 4 meV more in the first or 8 meV in the second, and that gain is counted. One that runs out of steps may have up to 50 meV left. The size correction (after Kumagai and Oba) uses a static permittivity of 15.0 to 15.2 by axis.", "An electron that might trap itself beside it wasn't sought. Only the nearest neighbours are listed, so longer bonds may be left out.", "The remaining notes are on the crystal's structure and ground state.", "Without spin–orbit coupling, a narrow gap in r²SCAN+rVV10 of a compound of Sb, Te, Hg or Tl can be too wide as well as too narrow.", "With spin–orbit coupling a gap in r²SCAN+rVV10 is usually too narrow, so it needn't be nearer the real one than the gap without."], "values": {"host_band_gap_eV": 1.07, "stable_charges": [0], "transition_levels": [], "formation_energy_with_fermi_level_at_valence_band_top_eV": {"0": 0.14}, "formation_energy_with_fermi_level_in_mid_gap_eV": 0.14, "growth_for_these_energies": {"favours_the_defect": "most", "chemical_potentials_from_elements_at_0_K_eV": {"Sb": 0.0, "As": -0.47}, "in_equilibrium_with": ["the phases into which the crystal would decompose, in its place", "solid GaSb from the Materials Project"]}}, "structure": {"cell": {"a": 5.88, "c": 11.717}, "sites": [["Ga", "8d", 0.2749, 0.25, 0.125], ["Sb", "4a", 0, 0, 0], ["As", "4b", 0, 0, 0.5]], "relaxed_in": "r²SCAN+rVV10", "starting_structure": "a calculated one from the Alexandria database"}, "ground_state": {"method": "r²SCAN+rVV10", "program": "our DFT code", "energy_above_hull_meV_per_atom": 17, "magnetic_order": "none"}, "notes_on_the_results": {"notes": ["Aligned by the mean electrostatic potential, HSE06's valence-band top lies 0.14 eV below r²SCAN+rVV10's, and its conduction-band bottom 0.25 eV above r²SCAN+rVV10's, whose gap is 0.68 eV with the supercell's settings. These values leave out spin–orbit coupling, which narrows the ground state's gap by 0.15 eV. Unless it is said below, a deep level stays put while those edges move, so its depth changes by that edge's shift.", "The defect is neutral at every Fermi level, with no level in the gap.", "At a charge of 0, it has 4 Ga at 2.60 Å, where As had 4 Ga at 2.46 Å.", "These energies put the crystal 17 meV per atom above its competing phases of other formulas, which is within the functional's error, so it is taken as level with them, which narrows the chemical potentials' range or fixes them."]}, "run_times": {"this_property": ["Our DFT code, r²SCAN single point, 2 runs (8 atoms): 12 s (200 k-points) and 13 s (75 k-points) on 4 vCPUs.", "Our DFT code, r²SCAN single point with band energies, 3 runs (8 atoms): from 8 s (5×5×5 k-mesh, bands at 4 k-points) to 15 s (147 k-points, bands at 3 k-points) on 4 vCPUs (Intel Xeon), summing to 37 s.", "Our DFT code, HSE06 single point with band energies (8 atoms, 75 k-points, bands at 2 k-points): 61 s on 16 vCPUs (AMD EPYC).", "Our DFT code, r²SCAN DFPT Γ-point phonons, permittivity and Born charges with their ground state (8 atoms, 200 k-points, further k-points of its own for the field's response): 78 s on 16 vCPUs (AMD EPYC).", "pydefect, finite-size charge corrections, 11 runs: 2 to 4 s each on 4 vCPUs (AMD EPYC), summing to 30 s.", "Its runs, timed or not, include those on the perfect crystal, and any on an element, but not those behind its hull of competing phases."]}}